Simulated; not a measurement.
{"series": "Loss of L from Ti(NMe2)4L as a neutral molecule, in the gas", "what_changes": "the ligand L", "about": "These values are gathered from the members' own records, and the series may have further members that aren't given here. A pair of members is compared in the methods that have both. The methods disagree on it if two put it in opposite orders, each by more than any stated margin, and it's otherwise too close to tell if one is within that margin. Signs are counted likewise. A percentage is null where the mean size is within the margin. Agreement between methods doesn't show that they're right.", "quantities": [{"quantity": "the reaction's enthalpy at 298 K, in kJ/mol", "methods_and_checks": ["Single points, in Gaussian bases, on PBE0-D3(BJ) structures, with shared vibrational and spin–orbit terms. CCSD(T) is in a triple-zeta basis, with MP2's correction to quadruple zeta. A member may never have been made. The check that follows covers only the members that are marked as within it. On 25 measured binding enthalpies of neutral ligands (mostly CO on transition metals, and amines and ethers on group 13), ωB97M-V is off by a mean of 13 kJ/mol (12%), and misses the marks that were set beforehand."], "members": [{"member": "Ti(NMe2)4(C2H4) (L = C2H4, ethylene)", "note": "In the lowest form found, C2H4 is only loosely held, over 1.3 times the sum of the covalent radii from the centre.", "ωB97M-V": 11.4, "PBE0-D3(BJ)": 12.1, "r²SCAN-D4": 10.3, "ωB97M(2)": 10.6, "CCSD(T)": 12.4}, {"member": "Ti(NMe2)4(CO) (L = CO, carbonyl)", "note": "In the lowest form found, CO is only loosely held, over 1.3 times the sum of the covalent radii from the centre.", "ωB97M-V": 9.0, "PBE0-D3(BJ)": 10.8, "r²SCAN-D4": 10.5, "ωB97M(2)": 8.0, "CCSD(T)": 8.3}, {"member": "Ti(NMe2)4(PH3) (L = PH3, phosphine)", "note": "In the lowest form found, PH3 is only loosely held, over 1.3 times the sum of the covalent radii from the centre.", "ωB97M-V": 11.5, "PBE0-D3(BJ)": 12.7, "r²SCAN-D4": 9.4, "ωB97M(2)": 10.4, "CCSD(T)": 11.7}, {"member": "Ti(NMe2)4(PMe3) (L = PMe3, trimethylphosphine)", "ωB97M-V": 18.5, "PBE0-D3(BJ)": 24.1, "r²SCAN-D4": 17.8, "ωB97M(2)": 22.1}, {"member": "Ti(NMe2)4(AsH3) (L = AsH3, arsine)", "note": "In the lowest form found, AsH3 is only loosely held, over 1.3 times the sum of the covalent radii from the centre.", "ωB97M-V": 12.2, "PBE0-D3(BJ)": 13.7, "r²SCAN-D4": 9.4, "ωB97M(2)": 11.4, "CCSD(T)": 13.8}, {"member": "Ti(NMe2)4(NH3) (L = NH3, ammine)", "note": "In the lowest form found, NH3 is only loosely held, over 1.3 times the sum of the covalent radii from the centre.", "ωB97M-V": 13.2, "PBE0-D3(BJ)": 13.7, "r²SCAN-D4": 13.7, "ωB97M(2)": 12.7, "CCSD(T)": 13.7}, {"member": "Ti(NMe2)4(NH2Me) (L = NH2Me, methylamine)", "ωB97M-V": 23.4, "PBE0-D3(BJ)": 20.0, "r²SCAN-D4": 21.3, "ωB97M(2)": 25.5, "CCSD(T)": 28.5}, {"member": "Ti(NMe2)4(NHMe2) (L = NHMe2, dimethylamine)", "note": "In the lowest form found, NHMe2 is only loosely held, over 1.3 times the sum of the covalent radii from the centre.", "ωB97M-V": 21.9, "PBE0-D3(BJ)": 22.3, "r²SCAN-D4": 21.2, "ωB97M(2)": 21.1, "CCSD(T)": 23.3}, {"member": "Ti(NMe2)4(NMe3) (L = NMe3, trimethylamine)", "note": "In the lowest form found, NMe3 is only loosely held, over 1.3 times the sum of the covalent radii from the centre.", "ωB97M-V": 18.3, "PBE0-D3(BJ)": 17.5, "r²SCAN-D4": 16.0, "ωB97M(2)": 16.5}, {"member": "Ti(NMe2)4(py) (L = py, pyridine)", "ωB97M-V": 28.7, "PBE0-D3(BJ)": 26.4, "r²SCAN-D4": 28.8, "ωB97M(2)": 32.8}, {"member": "Ti(NMe2)4(NCMe) (L = NCMe, acetonitrile)", "note": "In the lowest form found, NCMe is only loosely held, over 1.3 times the sum of the covalent radii from the centre.", "ωB97M-V": 19.6, "PBE0-D3(BJ)": 20.4, "r²SCAN-D4": 19.0, "ωB97M(2)": 18.9, "CCSD(T)": 20.6}, {"member": "Ti(NMe2)4(OH2) (L = OH2, aqua)", "note": "In the lowest form found, OH2 is only loosely held, over 1.3 times the sum of the covalent radii from the centre.", "ωB97M-V": 20.0, "PBE0-D3(BJ)": 21.2, "r²SCAN-D4": 23.0, "ωB97M(2)": 20.4, "CCSD(T)": 20.4}, {"member": "Ti(NMe2)4(OMe2) (L = OMe2, dimethyl ether)", "note": "In the lowest form found, OMe2 is only loosely held, over 1.3 times the sum of the covalent radii from the centre.", "ωB97M-V": 14.4, "PBE0-D3(BJ)": 13.6, "r²SCAN-D4": 12.6, "ωB97M(2)": 12.9, "CCSD(T)": 15.3}, {"member": "Ti(NMe2)4(thf) (L = thf, tetrahydrofuran)", "note": "In the lowest form found, thf is only loosely held, over 1.3 times the sum of the covalent radii from the centre.", "ωB97M-V": 21.5, "PBE0-D3(BJ)": 20.4, "r²SCAN-D4": 18.9, "ωB97M(2)": 20.0}, {"member": "Ti(NMe2)4(SMe2) (L = SMe2, dimethyl sulfide)", "note": "In the lowest form found, SMe2 is only loosely held, over 1.3 times the sum of the covalent radii from the centre.", "ωB97M-V": 18.2, "PBE0-D3(BJ)": 18.6, "r²SCAN-D4": 16.2, "ωB97M(2)": 17.4, "CCSD(T)": 19.2}], "agreement": {"margin": 4.0, "all methods": {"on_each_member's_sign": {"agree": 15, "disagree": 0}, "on_each_pair's_order": {"agree": 56, "disagree": 1, "too_close_to_tell": 48}}, "PBE0-D3(BJ) against ωB97M-V": {"on_each_member's_sign": {"agree": 15, "disagree": 0}, "on_each_pair's_order": {"agree": 57, "disagree": 1, "too_close_to_tell": 47}, "mean_difference": 0.38, "mean_absolute_difference_as_percent_of_the_mean_size": 8.6, "mean_absolute_difference_in_changes_between_members_as_percent_of_their_mean_size": 35.0}, "r²SCAN-D4 against ωB97M-V": {"on_each_member's_sign": {"agree": 15, "disagree": 0}, "on_each_pair's_order": {"agree": 60, "disagree": 0, "too_close_to_tell": 45}, "mean_difference": -0.913, "mean_absolute_difference_as_percent_of_the_mean_size": 9.1, "mean_absolute_difference_in_changes_between_members_as_percent_of_their_mean_size": 29.1}, "ωB97M(2) against ωB97M-V": {"on_each_member's_sign": {"agree": 15, "disagree": 0}, "on_each_pair's_order": {"agree": 63, "disagree": 0, "too_close_to_tell": 42}, "mean_difference": -0.0733, "mean_absolute_difference_as_percent_of_the_mean_size": 8.2, "mean_absolute_difference_in_changes_between_members_as_percent_of_their_mean_size": 29.6}, "CCSD(T) against ωB97M-V": {"on_each_member's_sign": {"agree": 11, "disagree": 0}, "on_each_pair's_order": {"agree": 32, "disagree": 0, "too_close_to_tell": 23}, "mean_difference": 1.13, "mean_absolute_difference_as_percent_of_the_mean_size": 7.9, "mean_absolute_difference_in_changes_between_members_as_percent_of_their_mean_size": 24.3}}}, {"quantity": "the length of the bond that breaks, in Å", "methods_and_checks": ["Relaxed in PBE0-D3(BJ), in the DFT code. On 33 measured gas-phase bond lengths, PBE0-D3(BJ) is off by a mean of 0.009 Å (0.5%), and passes the marks that were set beforehand."], "members": [{"member": "Ti(NMe2)4(PMe3) (L = PMe3, trimethylphosphine)", "PBE0-D3(BJ)": 2.839}, {"member": "Ti(NMe2)4(NH2Me) (L = NH2Me, methylamine)", "PBE0-D3(BJ)": 2.42}, {"member": "Ti(NMe2)4(py) (L = py, pyridine)", "PBE0-D3(BJ)": 2.449}]}]}